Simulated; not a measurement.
{"property": "core-level binding energies and their shifts (XPS)", "surface": "bare Pt(111)", "species": "What this step leaves on the surface.", "step": "Further dissociation, on bare Pt(111): first SiH₂Cl₂ dissociates at its bond to Cl; and in this step the fragment gives Cl to the face", "equation": "SiH₂Cl* → SiH₂* + Cl*", "notation": "A star marks what is bound to the surface.", "molecules": ["SiH₂Cl₂, dichlorosilane (DCS)"], "structure_from": "r²SCAN+rVV10 in our DFT code relaxed it, after a search with a learned potential. In that functional the step's energy is -0.05 eV, where a negative one is downhill. That doesn't show that the step occurs, and the product may have lower forms.", "series": ["Core levels after a step on several surfaces: first SiH₂Cl₂ dissociates at its bond to Cl; and in this step the fragment gives Cl to the face, changing the surface", "Core levels after a step on bare Pt(111): SiH₂Cl₂ loses one Cl after another, the first as it arrives from the gas, changing the number of ligands already lost"], "slab": "The slab was cut from the bulk crystal, with 4 atomic layers. The lowest 2 are held at the bulk's places. Here its cell has 64 Pt, Si, 2 H and 2 Cl in all, on 1.07 nm², which makes 0.94 of the added species per nm².", "definition": "A binding energy is the energy that takes one electron out of that atom's core shell, with the other electrons relaxed and the nuclei held, as in the main line of an X-ray photoelectron spectrum (XPS). It counts from the Fermi level. For a shift from a gas, the clean face's work function is added. A shift is this line less the other, so that a positive one is a higher binding energy. Its initial-state part is the change in the depth of the shell's Kohn–Sham level without a hole, and its final-state part is the rest, which is negative where the hole is better screened. Satellites, multiplets and vibrations are left out.", "method": "Plane-wave PAW DFT in VASP 6.6.1, in r²SCAN, RPBE and PBEsol, all on that one structure, with a cutoff of 450 eV, real-space projectors, Gaussian smearing of 0.15 eV, a Γ-centred 3×3 mesh, and the Coulomb kernel cut off across the vacuum. The PAW files are Pt, Si_GW, H and Cl_GW. Each energy is the difference of two self-consistent total energies, with and without the hole (ΔSCF). The hole is spherical and has no spin, and the rest of the core is frozen. The runs have no spin. The electron goes to the Fermi level. Our own classical correction, for a charge and its mirror image with the calculated dipole, takes out the repulsion of the hole's periodic images. Charges are Bader's, from critic2, and count the hole's own. They're only a rough guide to a shift, since a hole makes its atom's basin swell, and the border between two atoms of one element moves easily. So a species' gain of Bader electrons overstates what the hole draws from the slab, most of all where its atom is bonded to the surface. A bond here is a distance within about 0.4 Å of the sum of two covalent radii. For H that is 0.3 Å, so a line's fragment may be named without an H that bridges to the surface.", "scale": "The calculation gives only differences, so each functional is made to match one measured line of each element, which no shift depends on: Si 2p3/2 at 107.1 eV in SiH4 gas (our estimate from the 107.3 eV that Ozaki et al., 2016 give for Si 2p, which we take for the doublet's centre); Cl 2p3/2 at 207.39 eV in HCl gas (as given by Beach, 1985); Pt 4f7/2 at 71.07 eV from the Fermi level in platinum (as given by NIST Technical Note 1289).", "known_errors": "Our lab check was on faces of metals, clean and with atoms or small molecules. r²SCAN missed 19 measured shifts of the substrate's own top atoms by 0.07 eV on average, or 20% of their mean size (RPBE by 0.06 eV and PBEsol by 0.06 eV), and by 0.1 at most, and had the right sign in 15 of the 15 of 0.2 eV or more. It missed 34 binding energies by 0.20 eV on average, or 0.05% (RPBE by 0.26 eV and PBEsol by 0.27 eV), and by 0.7 at most. In a change of those from one species or surface to another it missed by 0.29 eV, or 23% of the changes' mean size. That met our own marks. It had no case like this one, with such a species on this sort of substrate, so these values' errors may be larger. On the molecules by which we chose the PAW files, r²SCAN's shifts differed on average from those of all-electron PySCF, whose whole core relaxes, by 0.18 eV for Si (7%; 6 molecules; 0.11 eV in the final-state part alone), 0.09 eV for Cl (3%; 7 molecules; 0.03 eV in the final-state part alone) and 0.03 eV for Pt (2%; 3 molecules; 0.05 eV in the final-state part alone). In tests on Al, Cu or Ru, a line moved by 0.02 eV on average and 0.07 at most with the holes twice as far apart, at the same coverage (6 holes, in PBEsol); by 0.01 eV on average and 0.02 at most with a finer k-mesh (6 holes, in PBEsol); by 0.04 eV on average and 0.14 at most with a cutoff of 600 eV and exact projectors (6 holes, in r²SCAN). At the top of a tall species the holes' distance moved one by 0.11 eV. No thicker slab of a metal was tested. No shift of a surface species from a free molecule was checked against measurements, and such a one also has the error of the face's vacuum level. The lines are for this coverage, and include the field of the species in the other cells. In three PBEsol tests outside metals, a quarter of the coverage moved a line by 0.14 to 0.37 eV, or 14 to 27% of the species' change to the vacuum level. A line also depends on its structure: bonds 0.02 Å shorter moved one molecule's Hf 4f by 0.22 eV.", "doubts_on_the_structure": ["The program warned of the electronic state or energy of the lowest product (unconfirmed nonmagnetic state)."], "substrate": {"about": "Its own lines are of a hole in a supercell of 64 atoms of the bulk crystal, at the slab's calculated lattice. The scales' crystals have lattices of their own, so even a pure metal's line can differ a little from the one that sets its scale.", "binding_energy_eV": {"Pt 4f7/2": {"r²SCAN": 71.06, "RPBE": 71.06, "PBEsol": 71.06}}, "clean_face's_work_function_eV": {"r²SCAN": 5.79, "RPBE": 5.53, "PBEsol": 5.84}, "work_function_with_the_species_in_r²SCAN_eV": 5.36}, "lines": [{"line": "Si 2p3/2", "atom": "Si1", "which_is": "Si in SiH2, bonded to 2 H, and to 2 Pt of the surface", "atoms_like_it_with_itself": 1, "bond_lengths_ang": {"H": [1.49, 1.49], "surface Pt": [2.3, 2.31]}, "height_over_the_clean_face's_outermost_heavy_atom_ang": 2.0, "binding_energy_eV": {"r²SCAN": 99.32, "RPBE": 99.38, "PBEsol": 99.41}, "shifts": [{"from": "free SiH2Cl2's Si bonded to 2 H and 2 Cl", "eV": {"r²SCAN": -3.75, "RPBE": -3.78, "PBEsol": -3.49}, "initial-state_part_in_r²SCAN_eV": -0.43, "final-state_part_in_r²SCAN_eV": -3.32}], "in_r²SCAN": {"bader_charge_without_and_with_the_hole_e": [2.31, 1.06], "species'_gain_of_bader_electrons_with_the_hole": 1.64, "correction_for_the_hole's_images_already_included_eV": -0.01}}, {"line": "Cl 2p3/2", "atom": "Cl2", "which_is": "Cl, bonded to 3 Pt of the surface", "atoms_like_it_with_itself": 2, "bond_lengths_ang": {"surface Pt": [2.45, 2.47, 2.56]}, "height_over_the_clean_face's_outermost_heavy_atom_ang": 1.8, "binding_energy_eV": {"r²SCAN": 198.24, "RPBE": 198.34, "PBEsol": 198.4}, "shifts": [{"from": "free SiH2Cl2's Cl bonded to Si", "eV": {"r²SCAN": -2.43, "RPBE": -2.51, "PBEsol": -2.22}, "initial-state_part_in_r²SCAN_eV": 1.51, "final-state_part_in_r²SCAN_eV": -3.94}], "in_r²SCAN": {"bader_charge_without_and_with_the_hole_e": [-0.32, 0.03], "species'_gain_of_bader_electrons_with_the_hole": 0.69, "range_of_the_like_atoms'_initial-state_shifts_from_this_one_eV": [0.0, 0.11], "correction_for_the_hole's_images_already_included_eV": 0.0}}, {"line": "Pt 4f7/2", "atom": "Pt3", "which_is": "surface Pt bonded to 9 Pt, and to Si of the species", "atoms_like_it_with_itself": 2, "bond_lengths_ang": {"Pt": "2.70 to 2.90", "species Si": [2.31]}, "height_over_the_clean_face's_outermost_heavy_atom_ang": 0.1, "binding_energy_eV": {"r²SCAN": 71.41, "RPBE": 71.34, "PBEsol": 71.3}, "shifts": [{"from": "the substrate's own line", "eV": {"r²SCAN": 0.34, "RPBE": 0.28, "PBEsol": 0.24}, "initial-state_part_in_r²SCAN_eV": -0.1, "final-state_part_in_r²SCAN_eV": 0.44}], "in_r²SCAN": {"bader_charge_without_and_with_the_hole_e": [-0.48, -0.35], "correction_for_the_hole's_images_already_included_eV": 0.0}}, {"line": "Pt 4f7/2", "atom": "Pt4", "which_is": "surface Pt bonded to 9 Pt, and to Cl of the species", "atoms_like_it_with_itself": 6, "bond_lengths_ang": {"Pt": "2.69 to 3.02", "species Cl": [2.48]}, "height_over_the_clean_face's_outermost_heavy_atom_ang": 0.0, "binding_energy_eV": {"r²SCAN": 70.97, "RPBE": 70.94, "PBEsol": 70.95}, "shifts": [{"from": "the substrate's own line", "eV": {"r²SCAN": -0.09, "RPBE": -0.12, "PBEsol": -0.11}, "initial-state_part_in_r²SCAN_eV": -0.19, "final-state_part_in_r²SCAN_eV": 0.1}], "in_r²SCAN": {"bader_charge_without_and_with_the_hole_e": [0.06, 0.1], "range_of_the_like_atoms'_initial-state_shifts_from_this_one_eV": [-0.08, 0.03], "correction_for_the_hole's_images_already_included_eV": 0.0}}], "agreement_of_the_functionals": {"shifts_whose_sign_they_agree_on": 3, "shifts_whose_sign_they_disagree_on": 0, "other_shifts_within_0.1_eV_of_zero_in_one_or_more": 1, "their_mean_span": "0.18 eV, or 11% of the shifts' mean size"}, "clean_face's_top_atoms'_binding_energies_in_r²SCAN_eV": ["Pt bonded to 9 Pt, 0.0 Å deep: 70.72", "Pt bonded to 12 Pt, 2.3 Å deep: 71.01"], "structure": {"about": "In Å, with z along the outward normal. The atoms with lines are numbered, and the rest of the species and the slab's nearest atoms follow.", "cell_ang": [[11.102, 0.0, 0.0], [-5.551, 9.615, 0.0], [0.0, 0.0, 20.0]], "atoms": ["Si1 0.00 0.00 0.00", "Cl2 -1.44 -3.58 -0.16", "Pt3 -1.37 -0.25 -1.84", "Pt4 -5.57 -2.83 -1.96", "H -0.03 -1.11 0.99", "H 0.01 1.28 0.78", "Cl -5.55 -1.11 -0.17", "Pt 1.41 -0.27 -1.80", "Pt -1.37 -5.22 -1.98", "Pt -7.02 -0.26 -1.97", "Pt -2.83 -2.68 -2.01", "Pt -4.07 -0.22 -1.96", "Pt 0.10 -2.68 -1.99", "Pt -5.55 -4.29 -4.23", "Pt -6.95 -5.16 -1.96", "Pt -8.30 -2.74 -1.99", "Pt -4.17 -5.18 -2.00", "Pt 0.00 2.13 -1.93", "Pt -2.75 2.15 -1.95", "Pt -6.92 -1.90 -4.26", "Pt -4.13 -1.92 -4.22", "Pt -2.78 0.48 -4.21", "Pt 0.02 0.50 -4.23", "Pt -1.37 -1.88 -4.23"]}, "run_times": ["the ground state of a slab in VASP, in PBEsol and then RPBE and then r²SCAN (69 atoms): 1,715 s on 16 vCPUs (Intel Xeon).", "a core hole of a slab in VASP, in PBEsol and then RPBE and then r²SCAN, 4 runs (69 atoms): 1,490 to 2,105 s each on 16 vCPUs (Intel Xeon)."]}